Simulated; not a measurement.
{"formula": "CaNi4As3", "space_group": "P4/mmm", "property": "electric field gradients and quadrupole couplings", "method": {"name": "r²SCAN", "program": "our DFT code", "known_error": "In our tests on 74 crystals, 83 quadrupole couplings of various elements lay typically 10% from the measured ones, and within 25% four times in five, though small ones can be far off."}, "notes": ["The gradients are for atoms at rest. Vzz is the tensor's principal value of largest size. A coupling is the size of eQVzz/h, for the isotope's tabulated quadrupole moment Q (Stone, IAEA, INDC(NDS)-0833, 2021). A site's number counts its element's sites in the structure's order.", "The gradient at Ni is less sure than the known error says. In our repeats of gradients over 0.3 × 10²¹ V/m² that passed our other checks, our DFT code's and VASP's sizes differed by over a quarter at 17 of 48 sites of Ni and 12 of 44 of Ir, against 4% of all others."], "caution": "Some of these results are doubtful; see the notes after them.", "values": {"sites": {"Ca": {"Vzz_1e21_V_per_m2": -0.49, "asymmetry": 0.0, "isotope": "43Ca", "quadrupole_coupling_size_MHz": 0.484, "highest_NQR_line_MHz": 0.104}, "Ni": {"Vzz_1e21_V_per_m2": -2.18, "asymmetry": 0.39, "isotope": "61Ni", "quadrupole_coupling_size_MHz": 8.55, "highest_NQR_line_MHz": 4.38}, "As1": {"Vzz_1e21_V_per_m2": 4.43, "asymmetry": 0.0, "Vzz_axis": "along c", "isotope": "75As", "quadrupole_coupling_size_MHz": 33.3, "highest_NQR_line_MHz": 16.6}, "As2": {"Vzz_1e21_V_per_m2": 15.0, "asymmetry": 0.0, "Vzz_axis": "along c", "isotope": "75As", "quadrupole_coupling_size_MHz": 113, "highest_NQR_line_MHz": 56.4}}}, "structure": {"cell": {"a": 3.988, "c": 7.609}, "sites": [["Ca", "1a", 0, 0, 0], ["Ni", "4i", 0, 0.5, 0.3291], ["As", "1b", 0, 0, 0.5], ["As", "2h", 0.5, 0.5, 0.172]], "relaxed_in": "r²SCAN", "starting_structure": "a calculated one from the Alexandria database"}, "ground_state": {"method": "r²SCAN", "program": "our DFT code", "energy_above_hull_meV_per_atom": 48, "magnetic_order": "none"}, "notes_on_the_results": {"notes": ["By Löwdin's projections, As1's p orbital along the axis of Vzz holds 1.26 electrons, and the two across it 1.33 each on average; As2's p orbital along the axis of Vzz holds 1.12 electrons, and the two across it 1.37 each on average. These counts move charge from anions to cations, so they compare only between sites with like neighbours, and to about 0.03 electron. In our tests such counts followed large changes of a gradient, but not always those of about 10%.", "At Ca and Ni, a coarser mesh of k-points may change the gradient by up to a quarter, or by 0.04 × 10²¹ V/m² where it is small."]}, "run_times": {"this_property": ["Our DFT code, r²SCAN single point with electric field gradients (8 atoms, 3,150 k-points): 17 s on 16 vCPUs (AMD EPYC).", "Our DFT code, r²SCAN single point with electric field gradients (8 atoms, 1,452 k-points): 26 s on 4 vCPUs (AMD EPYC).", "Our DFT code, r²SCAN single point (8 atoms, 810 k-points): 27 s on 4 vCPUs (AMD EPYC).", "Together these used 8.1 vCPU-minutes."]}}